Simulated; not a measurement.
{"formula": "LiCaCoH6", "space_group": "F-43m", "property": "refractive index and optical absorption", "method": {"name": "r²SCAN by independent particles, moved to HSE06's gap, without excitons, local fields, phonons or spin–orbit coupling", "program": "dft"}, "notes": ["The onsets share the error of HSE06's gap. In our tests on eight compounds of Cr, Fe, Co or Ni without moments, HSE06's gap was always wider than the measured one, by 0.5 to 2.3 eV, about as much as it lay above plain r²SCAN's.", "The remaining notes are on the crystal's structure and ground state.", "The gap in r²SCAN is typically 20 to 30% too narrow, by our tests."], "caution": "Some of these results are doubtful; see the notes after them.", "structure": {"cell": {"a": 6.75}, "sites": [["Li", "4a", 0, 0, 0], ["Ca", "4b", 0.5, 0.5, 0.5], ["Co", "4c", 0.25, 0.25, 0.25], ["H", "24g", 0.024, 0.25, 0.25]], "relaxed_in": "r²SCAN", "starting_structure": "a calculated one, made by putting other elements into a structure from the Materials Project or the Crystallography Open Database and relaxing it with the learned potential PET-OMat"}, "values": {"refractive_index_at_long_wavelengths": 1.9, "electronic_permittivity": 3.63, "refractive_index_at_589_nm": 1.94, "abbe_number": 34, "onset_of_direct_absorption_at_1_per_μm_eV": 4.81, "onset_above_band_gap_eV": 0.32, "onset_of_direct_absorption_at_10_per_μm_eV": 6.32, "direct_absorption_at_589_nm_per_μm": 0, "efficiency_of_an_ideal_solar_cell_0.5_μm_thick_by_direct_absorption_percent": 0.0}, "ground_state": {"method": "r²SCAN", "program": "dft", "energy_above_hull_meV_per_atom": 0, "magnetic_order": "none"}, "notes_on_the_results": {"notes": ["The shift to HSE06's gap, of 1.95 eV, is probably set by d or f levels. It would then be false for the other transitions, and this spectrum far from the real one.", "Every transition is moved up by 1.95 eV, which makes the least direct gap 4.50 eV, as in HSE06. That is also its band gap, to within 0.02 eV.", "The transition across r²SCAN's least direct gap, at X, is weak: its Kane energy 2|p|²/m is 0.03 eV, as a mean over polarisations. That is summed over the 2 transitions within about 0.03 eV of the lowest. The first transition at that point whose mean Kane energy is 1 eV or more lies 1.82 eV higher.", "Direct absorption that is under 1 per μm, but can still matter in a thick piece, begins at the least direct gap of 4.50 eV.", "Up to 12 eV, the mean ε₂, smoothed by 0.1 eV, has peaks of 7.9 at 7.5 eV and 5.1 at 9.6 eV.", "If this gap lies between the filled and the empty d levels of Co, HSE06 may overstate it, since in pyrite it sets such levels over 1 eV farther apart than GW does (Zhang and Jiang, 2021, Front. Chem. 9, 747972). The onsets would then be too high, and the index too low."], "on_the_method": {"known_error": "In our test on pyrite, in which so large a shift was set by d levels, this method put the edge of absorption over 1 eV too high."}}, "run_times": {"this_property": ["HSE06 single point with band energies (9 atoms, 5×5×5 k-mesh, bands at 3 k-points): 9 s on 16 vCPUs (AMD EPYC).", "r²SCAN single point with independent-particle optics (9 atoms, 6×6×6 k-mesh, 49 bands, k·p interpolation between the k-points): 17 s on 4 vCPUs (Intel Xeon).", "r²SCAN single point with independent-particle optics (9 atoms, 6×6×6 k-mesh, 1 k-point for the optics, 23 empty bands): 6 s on 4 vCPUs (Intel Xeon).", "Together these used 3.9 vCPU-minutes."]}}